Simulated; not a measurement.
{"formula": "InGa3O6", "space_group": "P-1", "property": "infrared spectrum", "method": {"name": "r²SCAN, from the harmonic vibrations at Γ and the Born charges", "program": "dft", "known_error": "In our tests of r²SCAN on 200 measured infrared and Raman lines of 41 crystals, half of the frequencies were within 1.6% and nine in ten within 7%, soft ones worst, but no intensity was compared with a measurement."}, "notes": ["By symmetry, the optical modes are 30Ag, seen in Raman spectra alone; and 27Au, seen in infrared spectra alone.", "The lines are at their harmonic, transverse frequencies. Stability away from Γ wasn't calculated. Intensities are areas, averaged over directions and for a mole of the formula as it's written. A relative one has the largest as 100, and is null where symmetry forbids the line. Only the main shares of the kinetic energy are given. A line with no motion named may still stretch bonds.", "The remaining notes are on the crystal's structure and ground state.", "The gap in r²SCAN is typically 20 to 30% too narrow, by our tests."], "structure": {"cell": {"a": 6.289, "b": 6.498, "c": 6.677, "alpha": 72, "beta": 61.95, "gamma": 75.79}, "sites": [["In", "2i", 0.0768, 0.3118, 0.195], ["Ga", "2i", 0.1081, 0.1729, 0.7089], ["Ga", "2i", 0.4052, 0.8117, 0.2941], ["Ga", "2i", 0.4222, 0.6883, 0.8169], ["O", "2i", 0.0628, 0.6664, 0.0614], ["O", "2i", 0.1295, 0.9665, 0.2635], ["O", "2i", 0.2392, 0.3233, 0.4042], ["O", "2i", 0.3013, 0.6778, 0.6035], ["O", "2i", 0.3683, 0.0101, 0.7688], ["O", "2i", 0.4555, 0.3527, 0.9321]], "relaxed_in": "r²SCAN", "starting_structure": "an ordered model of a disordered alloy, made by putting other elements into a structure from the Materials Project or the Crystallography Open Database and relaxing it with the learned potential PET-OMat"}, "values": {"infrared_active_lines": 27, "strongest_line_cm-1": 567, "its_intensity_km_per_mol": 1314, "total_intensity_km_per_mol": 6311, "highest_polar_longitudinal_frequency_cm-1": 779, "lines": [{"frequency_cm-1": 85, "symmetry": "Ag", "relative_intensity": null, "raman_active": true, "kinetic_energy": "In 53%, Ga 38%"}, {"frequency_cm-1": 107, "symmetry": "Ag", "relative_intensity": null, "raman_active": true, "kinetic_energy": "Ga 77%, O 15%"}, {"frequency_cm-1": 113, "symmetry": "Au", "relative_intensity": 0, "raman_active": false, "kinetic_energy": "Ga 48%, In 41%"}, {"frequency_cm-1": 123, "symmetry": "Ag", "relative_intensity": null, "raman_active": true, "kinetic_energy": "In 61%, Ga 29%"}, {"frequency_cm-1": 133, "symmetry": "Ag", "relative_intensity": null, "raman_active": true, "kinetic_energy": "In 52%, Ga 38%"}, {"frequency_cm-1": 138, "symmetry": "Ag", "relative_intensity": null, "raman_active": true, "kinetic_energy": "Ga 72%, In 21%"}, {"frequency_cm-1": 141, "symmetry": "Au", "relative_intensity": 0, "raman_active": false, "kinetic_energy": "Ga 59%, O 23%, In 17%"}, {"frequency_cm-1": 144, "symmetry": "Au", "relative_intensity": 0, "raman_active": false, "kinetic_energy": "Ga 53%, In 34%"}, {"frequency_cm-1": 159, "symmetry": "Ag", "relative_intensity": null, "raman_active": true, "kinetic_energy": "Ga 85%"}, {"frequency_cm-1": 165, "symmetry": "Au", "relative_intensity": 1, "raman_active": false, "kinetic_energy": "In 43%, Ga 39%, O 18%"}, {"frequency_cm-1": 178, "symmetry": "Ag", "relative_intensity": null, "raman_active": true, "kinetic_energy": "O 50%, Ga 37%"}, {"frequency_cm-1": 184, "symmetry": "Ag", "relative_intensity": null, "raman_active": true, "kinetic_energy": "Ga 82%"}, {"frequency_cm-1": 188, "symmetry": "Au", "relative_intensity": 1, "raman_active": false, "kinetic_energy": "Ga 83%"}, {"frequency_cm-1": 194, "symmetry": "Ag", "relative_intensity": null, "raman_active": true, "kinetic_energy": "Ga 85%"}, {"frequency_cm-1": 200, "symmetry": "Au", "relative_intensity": 24, "raman_active": false, "kinetic_energy": "O 61%, Ga 39%"}, {"frequency_cm-1": 235, "symmetry": "Au", "relative_intensity": 36, "raman_active": false, "kinetic_energy": "O 62%, Ga 34%"}, {"frequency_cm-1": 253, "symmetry": "Ag", "relative_intensity": null, "raman_active": true, "kinetic_energy": "O 65%, Ga 24%"}, {"frequency_cm-1": 253, "symmetry": "Au", "relative_intensity": 1, "raman_active": false, "kinetic_energy": "Ga 66%, O 24%"}, {"frequency_cm-1": 267, "symmetry": "Ag", "relative_intensity": null, "raman_active": true, "kinetic_energy": "O 89%"}, {"frequency_cm-1": 278, "symmetry": "Au", "relative_intensity": 3, "raman_active": false, "kinetic_energy": "Ga 49%, O 45%"}, {"frequency_cm-1": 282, "symmetry": "Ag", "relative_intensity": null, "raman_active": true, "kinetic_energy": "Ga 56%, O 27%, In 17%"}, {"frequency_cm-1": 285, "symmetry": "Au", "relative_intensity": 3, "raman_active": false, "kinetic_energy": "O 75%, Ga 22%"}, {"frequency_cm-1": 310, "symmetry": "Ag", "relative_intensity": null, "raman_active": true, "kinetic_energy": "Ga 68%, O 25%"}, {"frequency_cm-1": 310, "symmetry": "Au", "relative_intensity": 29, "raman_active": false, "kinetic_energy": "O 75%, Ga 22%"}, {"frequency_cm-1": 320, "symmetry": "Au", "relative_intensity": 13, "raman_active": false, "kinetic_energy": "O 53%, Ga 44%"}, {"frequency_cm-1": 324, "symmetry": "Ag", "relative_intensity": null, "raman_active": true, "kinetic_energy": "O 54%, Ga 36%"}, {"frequency_cm-1": 329, "symmetry": "Au", "relative_intensity": 12, "raman_active": false, "kinetic_energy": "Ga 51%, O 36%"}, {"frequency_cm-1": 335, "symmetry": "Ag", "relative_intensity": null, "raman_active": true, "kinetic_energy": "O 53%, Ga 36%"}, {"frequency_cm-1": 339, "symmetry": "Au", "relative_intensity": 0, "raman_active": false, "kinetic_energy": "Ga 49%, O 31%, In 20%"}, {"frequency_cm-1": 357, "symmetry": "Ag", "relative_intensity": null, "raman_active": true, "kinetic_energy": "O 79%, Ga 15%"}, {"frequency_cm-1": 386, "symmetry": "Au", "relative_intensity": 22, "raman_active": false, "kinetic_energy": "O 92%", "motion": "stretches Ga–O"}, {"frequency_cm-1": 387, "symmetry": "Ag", "relative_intensity": null, "raman_active": true, "kinetic_energy": "O 84%"}, {"frequency_cm-1": 390, "symmetry": "Ag", "relative_intensity": null, "raman_active": true, "kinetic_energy": "O 84%"}, {"frequency_cm-1": 402, "symmetry": "Au", "relative_intensity": 61, "raman_active": false, "kinetic_energy": "O 90%"}, {"frequency_cm-1": 434, "symmetry": "Ag", "relative_intensity": null, "raman_active": true, "kinetic_energy": "O 86%"}, {"frequency_cm-1": 445, "symmetry": "Ag", "relative_intensity": null, "raman_active": true, "kinetic_energy": "O 91%"}, {"frequency_cm-1": 458, "symmetry": "Au", "relative_intensity": 61, "raman_active": false, "kinetic_energy": "O 88%"}, {"frequency_cm-1": 465, "symmetry": "Au", "relative_intensity": 20, "raman_active": false, "kinetic_energy": "O 89%"}, {"frequency_cm-1": 482, "symmetry": "Ag", "relative_intensity": null, "raman_active": true, "kinetic_energy": "O 90%"}, {"frequency_cm-1": 525, "symmetry": "Au", "relative_intensity": 2, "raman_active": false, "kinetic_energy": "O 90%", "motion": "stretches Ga–O"}, {"frequency_cm-1": 567, "symmetry": "Au", "relative_intensity": 100, "raman_active": false, "kinetic_energy": "O 87%", "motion": "stretches Ga–O"}, {"frequency_cm-1": 575, "symmetry": "Ag", "relative_intensity": null, "raman_active": true, "kinetic_energy": "O 97%"}, {"frequency_cm-1": 579, "symmetry": "Ag", "relative_intensity": null, "raman_active": true, "kinetic_energy": "O 89%", "motion": "stretches Ga–O"}, {"frequency_cm-1": 587, "symmetry": "Ag", "relative_intensity": null, "raman_active": true, "kinetic_energy": "O 92%", "motion": "stretches Ga–O"}, {"frequency_cm-1": 598, "symmetry": "Au", "relative_intensity": 0, "raman_active": false, "kinetic_energy": "O 94%", "motion": "stretches Ga–O"}, {"frequency_cm-1": 603, "symmetry": "Ag", "relative_intensity": null, "raman_active": true, "kinetic_energy": "O 92%", "motion": "stretches Ga–O"}, {"frequency_cm-1": 620, "symmetry": "Au", "relative_intensity": 1, "raman_active": false, "kinetic_energy": "O 96%", "motion": "stretches Ga–O"}, {"frequency_cm-1": 622, "symmetry": "Ag", "relative_intensity": null, "raman_active": true, "kinetic_energy": "O 88%", "motion": "stretches Ga–O"}, {"frequency_cm-1": 629, "symmetry": "Au", "relative_intensity": 38, "raman_active": false, "kinetic_energy": "O 89%", "motion": "stretches Ga–O"}, {"frequency_cm-1": 638, "symmetry": "Au", "relative_intensity": 24, "raman_active": false, "kinetic_energy": "O 95%", "motion": "stretches Ga–O"}, {"frequency_cm-1": 641, "symmetry": "Ag", "relative_intensity": null, "raman_active": true, "kinetic_energy": "O 90%", "motion": "stretches Ga–O"}, {"frequency_cm-1": 685, "symmetry": "Ag", "relative_intensity": null, "raman_active": true, "kinetic_energy": "O 92%", "motion": "stretches Ga–O"}, {"frequency_cm-1": 694, "symmetry": "Au", "relative_intensity": 1, "raman_active": false, "kinetic_energy": "O 91%", "motion": "stretches Ga–O"}, {"frequency_cm-1": 713, "symmetry": "Au", "relative_intensity": 4, "raman_active": false, "kinetic_energy": "O 97%", "motion": "stretches Ga–O"}, {"frequency_cm-1": 724, "symmetry": "Ag", "relative_intensity": null, "raman_active": true, "kinetic_energy": "O 97%", "motion": "stretches Ga–O"}, {"frequency_cm-1": 729, "symmetry": "Au", "relative_intensity": 18, "raman_active": false, "kinetic_energy": "O 96%", "motion": "stretches Ga–O"}, {"frequency_cm-1": 740, "symmetry": "Ag", "relative_intensity": null, "raman_active": true, "kinetic_energy": "O 97%", "motion": "stretches Ga–O"}]}, "ground_state": {"method": "r²SCAN", "program": "dft", "energy_above_hull_meV_per_atom": 12, "magnetic_order": "none"}, "notes_on_the_results": {"notes": ["The Born charges, as means over directions and each element's atoms, are 3.27 for In, 3.04 for Ga and −2.07 for O."]}, "run_times": {"this_property": ["r²SCAN DFPT Γ-point phonons, permittivity and Born charges with their ground state (20 atoms, 80 k-points, 80-point k-mesh for the density and further k-points of its own for the field's response): 2.5 min on 16 vCPUs (AMD EPYC)."]}}